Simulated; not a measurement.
{"formula": "FeIn2O4", "space_group": "I4_1/amd", "property": "electric field gradients and quadrupole couplings", "method": {"name": "r²SCAN+U (U = 2.5 eV on Fe)", "program": "dft", "known_error": "In our tests on 74 crystals, none a known magnet or with a U, 83 quadrupole couplings lay typically 10% from the measured ones, but small ones can be far off, and in four salts with nearly degenerate d orbitals Fe's Mössbauer splittings were mostly 1.6 to 3 times too large."}, "notes": ["The gradients are for atoms at rest. Vzz is the tensor's principal value of largest size. A coupling is the size of eQVzz/h, for the isotope's tabulated quadrupole moment Q (Stone, IAEA, INDC(NDS)-0833, 2021).", "Spin–orbit coupling is left out, which can move the gradients at and beside In. In our tests it moved some heavy elements' by next to nothing, and Bi's in Bi₂Se₃ by over half.", "The gradients are those of the magnetic state, whose order, uneven filling of the orbitals or slight distortion can give a site a gradient or an asymmetry that the structure's symmetry forbids. Where it makes a site's atoms differ, the largest is given. An NQR line leaves out the hyperfine field of that order, which would split it.", "The remaining notes are on the crystal's structure and ground state.", "In our tests on oxides, the gap in r²SCAN with a U missed measured ones by 0.5 eV on average, and was about as often too wide as too narrow.", "r²SCAN+U can choose the wrong magnetic order, or give one to a crystal that really has none."], "caution": "Some of these results are doubtful; see the notes after them.", "values": {"sites": {"Fe": {"Vzz_1e21_V_per_m2": 20.1, "asymmetry": 0.0}, "In": {"Vzz_1e21_V_per_m2": -2.27, "asymmetry": 0.83, "Vzz_axis": "at 52° to its shortest bond (to O)", "isotope": "115In", "quadrupole_coupling_size_MHz": 42.4, "highest_NQR_line_MHz": 6.65}, "O": {"Vzz_1e21_V_per_m2": 1.76, "asymmetry": 0.52, "isotope": "17O", "quadrupole_coupling_size_MHz": 1.09, "highest_NQR_line_MHz": 0.312}}}, "structure": {"origin_choice": 2, "cell": {"a": 6.308, "c": 9.142}, "sites": [["Fe", "4a", 0, 0.75, 0.125], ["In", "8d", 0, 0, 0.5], ["O", "16h", 0, 0.0119, 0.261]], "relaxed_in": "r²SCAN+U (U = 2.5 eV on Fe)", "starting_structure": "a calculated one from the Open Quantum Materials Database"}, "ground_state": {"method": "r²SCAN+U", "program": "dft", "energy_above_hull_meV_per_atom": 36, "magnetic_order": "antiferromagnetic"}, "notes_on_the_results": {"notes": ["By Löwdin's projections, In's p orbital along the axis of Vzz holds 0.40 electrons, and the two across it 0.40 each on average. These counts move charge from anions to cations, so they compare only between sites with like neighbours, and to about 0.03 electron. In our tests an imbalance of under 0.2 electron followed the gradient poorly.", "Where the asymmetry is near 1, Vzz's sign and axis say little.", "The remaining notes are on the crystal's structure and ground state.", "The lowest calculated mixture of competing phases rests on the fitted energy of Fe, with which that metal's compounds are usually off by 0.1 eV for each of its atoms, and seldom by over 0.3. Alloys and other metal-rich compounds of Fe are left out in r²SCAN+U, and one of them might lower the mixture.", "The electrons with a U may settle in several states, and this is the lowest that a search found in this cell."]}, "run_times": {"this_property": ["r²SCAN+U single point with electric field gradients (14 atoms, 200 k-points, spin-polarised): 38 s on 4 vCPUs (AMD EPYC).", "r²SCAN+U single point (14 atoms, 200 k-points, spin-polarised): 47 s on 4 vCPUs (AMD EPYC).", "Together these used 5.7 vCPU-minutes."]}}